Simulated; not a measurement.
{"formula": "Mn2CoSb", "space_group": "Imm2", "property": "Raman spectrum", "method": {"name": "harmonic modes at Γ, from force constants by displacements in r²SCAN", "program": "The DFT code, with our own scripts for the modes and their symmetries", "known_error": "In our tests on 8 metals, half of 23 measured Raman lines were met within 2.1%, but three were 13 to 15% off."}, "notes": ["Only a few kinds of bond are examined in naming a mode's motion, so it may also stretch others.", "The lines' areas aren't calculated.", "Scattering by magnons is left out.", "The k-points can move a metal's low modes far: in our tests a denser mesh raised one by half in one metal, and made a large imaginary one real in another.", "The values leave out spin–orbit coupling.", "The remaining notes are on the crystal's structure and ground state.", "r²SCAN puts the magnetic metals Cr, Fe and Co too low in energy beside many of their compounds, so one that has been made can seem unstable, most of all where that element is among its competing phases.", "r²SCAN can give a metal moments that are too large, or that the real one lacks, and can choose the wrong order.", "r²SCAN's large moments on Mn made several metals' volumes over 5% too large in our tests."], "caution": "Some of these results are doubtful; see the notes after them.", "structure": {"cell": {"a": 3.857, "b": 3.98, "c": 7.893}, "sites": [["Mn", "2a", 0, 0, 0], ["Mn", "2b", 0, 0.5, 0.2524], ["Co", "2a", 0, 0, 0.5149], ["Sb", "2b", 0, 0.5, 0.7556]], "relaxed_in": "r²SCAN", "starting_structure": "a calculated one from the Materials Project"}, "values": {"lines_allowed_by_symmetry": 9, "strongest_line_cm-1": null, "strongest_line_percent_of_area": null, "strongest_line_efficiency_1e-9_per_cm_per_sr": null, "total_efficiency_1e-9_per_cm_per_sr": null, "lines": [{"frequency_cm-1": 107, "symmetry": "B1", "kinetic_energy_and_motion": "Co 78%, Sb 17%; stretches Co–Sb"}, {"frequency_cm-1": 134, "symmetry": "A1", "kinetic_energy_and_motion": "Mn 47%, Sb 43%; stretches Co–Sb"}, {"frequency_cm-1": 153, "symmetry": "B2", "kinetic_energy_and_motion": "Co 79%; stretches Co–Sb"}, {"frequency_cm-1": 170, "symmetry": "B1", "kinetic_energy_and_motion": "Mn 84%"}, {"frequency_cm-1": 172, "symmetry": "A1", "kinetic_energy_and_motion": "Co 65%, Mn 35%; stretches Co–Sb"}, {"frequency_cm-1": 172, "symmetry": "B2", "kinetic_energy_and_motion": "Mn 78%, Sb 22%"}, {"frequency_cm-1": 222, "symmetry": "B1", "kinetic_energy_and_motion": "Mn 73%, Sb 26%; stretches Mn–Sb"}, {"frequency_cm-1": 224, "symmetry": "B2", "kinetic_energy_and_motion": "Mn 75%, Sb 25%; stretches Mn–Sb"}, {"frequency_cm-1": 240, "symmetry": "A1", "kinetic_energy_and_motion": "Mn 80%; stretches Mn–Sb"}], "optical_modes_by_where_symmetry_allows_them": {"Raman and infrared": "3A1 + 3B1 + 3B2"}}, "ground_state": {"method": "r²SCAN", "program": "dft", "energy_above_hull_meV_per_atom": 215, "magnetic_order": "antiferromagnetic"}, "notes_on_the_results": {"notes": ["In r²SCAN the crystal has no gap, so any laser would be in resonance.", "The forces are far from proportional to the displacements, so these frequencies are rough.", "A separate calculation of its harmonic spectrum, by frozen waves, found no imaginary mode at its own wavevectors.", "The remaining notes are on the crystal's structure and ground state.", "The crystal's relaxation began in space group F-43m with 4 atoms in the primitive cell, and didn't keep that symmetry.", "Against the structure on which the magnetic orders were first compared, the lowest one's relaxation strains the crystal by up to 23.7% and shifts atoms by up to 0.06 Å."]}, "run_times": {"this_property": ["r²SCAN finite-difference Γ-point phonons with their ground state (8 atoms, 770 k-points, spin-polarised): 34 min on 16 vCPUs (AMD EPYC)."]}}